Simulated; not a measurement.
{"material": "amorphous Hf₈₂La₁₈ oxynitride with 32% N", "family": "amorphous high-κ oxides", "design": {"base": "Hf", "second": "La", "second_percent": 18, "third": null, "third_percent": 0, "fourth": null, "fourth_percent": 0, "nitrogen": 32}, "nominal_atomic_percent": {"Hf": 30.98, "La": 6.8, "N": 19.91, "O": 42.31}, "method": "One cell of this glass, which learned potentials quenched from the melt and DFT then relaxed. One cell's values scatter about the glass's. Springs kept the hot anions from pairing. So fast a quench leaves more disorder than a real glass has, and the composition may really crystallise or unmix. VASP then calculated the cells in r²SCAN+rVV10 at one k-point, without spin. A cell counts as relaxed if no force is over 0.15 eV/Å. A learned potential proposes how the ions follow a strain or a field, and directions in which it slides are pinned. That can leave one cell's modulus a fifth too high. The moduli are Voigt's averages, an upper bound. Neighbours are counted within 1.32 times the cation's usual distance to its three nearest anions, and their means are over the cations. The mean bond length averages each kind of bond's median. The formation energy is from the elements' crystals and molecules, whose runs had their own cutoff and k-meshes, with no correction. The electrons' responses are plain r²SCAN's. The spectrum is of independent electrons on a finer mesh, with the empty bands raised by HSE06's shift. Tauc's line is fitted where α is 30,000 to 200,000 per cm, and no gap is given where it ends well below the cells' lowest transitions. The index is at 633 nm, from ε∞ in a finite field, with that spectrum's dispersion.", "check_against_measurements": {"summary": "Against measurements on dense films and bulk glasses of oxides and oxynitrides, this method's mean error, and its root-mean-square error in a change, were: density 1% low and 5% (45 cases); Young's modulus 18% low and 21% (29 cases); index 1% high and 3% (34 cases); dielectric constant κ 3% low and 37% (76 cases); Tauc gap 13% low and 23% (31 cases, and 1 with no value). Over amorphous materials of all sorts, they were 1% high and 2% for 50 bond lengths, and 1% high and 13% for 53 coordination numbers. No formation energy or thermal conductivity was compared.", "properties": {"density": {"bar": "met", "least_change_taken_as_resolved": "12%"}, "Young's modulus": {"bar": "missed, with an error in a change of 21% (23% among films), against a bar of 11% and 64% for predicting no change", "least_change_taken_as_resolved": "26%"}, "refractive index": {"bar": "missed, with an error in a change of 4.1% among films, against a bar of 3.5% and 19% for predicting no change", "least_change_taken_as_resolved": "7%"}, "dielectric constant κ": {"bar": "missed, with an error in a change of 37% (45% among films), against a bar of 15% and 90% for predicting no change", "least_change_taken_as_resolved": "57%"}, "Tauc gap": {"bar": "missed, with an error in a change of 23%, against a bar of 9% and 39% for predicting no change", "least_change_taken_as_resolved": "26%"}, "mean bond length": {"bar": "missed, with an error in a change of 2.7% among films, against a bar of 2% and 22% for predicting no change", "least_change_taken_as_resolved": "4%"}, "mean coordination number": {"bar": "missed, with an error in a change of 13% (15% among films), against a bar of 10% and 69% for predicting no change", "least_change_taken_as_resolved": "17%"}}}, "atoms_in_the_cell": {"Hf": 32, "La": 7, "N": 21, "O": 43}, "density_g_per_cm3": 9.184, "youngs_modulus_gpa": 143.861, "mean_coordination": 6.051, "mean_bond_length_angstrom": 2.196, "formation_energy_ev_per_atom": -3.042, "bulk_modulus_gpa": 131.236, "shear_modulus_gpa": 54.604, "failures": [], "structure_from_the_learned_potential": {"cubic_cell_side_angstrom": 11.177, "positions_angstrom": {"Hf": [[3.873, 8.811, 6.476], [3.061, 2.753, 6.898], [8.438, 1.601, 11.176], [8.733, 10.833, 2.7], [7.005, 5.744, 3.072], [8.143, 0.367, 5.646], [0.42, 4.131, 6.005], [6.177, 10.307, 0.681], [4.93, 1.623, 9.409], [0.8, 10.995, 1.908], [6.037, 6.126, 7.741], [1.596, 6.743, 7.69], [9.731, 7.591, 2.039], [1.471, 8.141, 4.242], [2.421, 2.679, 3.833], [5.189, 0.522, 6.245], [3.448, 10.945, 3.65], [8.419, 10.645, 8.49], [8.926, 4.784, 8.395], [6.346, 8.703, 3.759], [6.312, 4.205, 10.564], [2.872, 2.333, 0.773], [4.242, 7.512, 10.056], [2.845, 4.697, 9.846], [3.666, 8.186, 1.878], [4.095, 5.285, 2.227], [7.613, 8.029, 10.116], [0.882, 5.298, 2.549], [3.869, 5.726, 5.212], [0.173, 7.456, 10.239], [9.468, 5.008, 0.266], [9.883, 10.079, 11.176]], "La": [[9.683, 2.879, 2.961], [2.553, 10.42, 9.588], [0.548, 0.1, 5.634], [6.019, 2.436, 2.681], [0.2, 2.346, 9.153], [6.66, 3.587, 5.927], [9.46, 7.833, 6.158]], "N": [[2.491, 3.928, 2.084], [6.571, 1.482, 4.904], [9.97, 0.826, 1.233], [7.24, 0.711, 1.577], [10.301, 9.64, 2.084], [5.065, 4.558, 3.956], [8.517, 5.998, 1.784], [9.433, 8.051, 11.1], [1.264, 0.956, 3.476], [0.262, 3.936, 4.03], [5.288, 7.166, 2.945], [3.803, 1.506, 2.483], [2.509, 7.278, 5.89], [4.353, 3.153, 10.702], [7.788, 10.232, 10.5], [2.174, 9.492, 2.671], [3.413, 1.393, 5.328], [2.504, 4.145, 5.445], [2.591, 6.593, 3.085], [2.032, 6.527, 9.82], [6.962, 0.211, 7.386]], "O": [[4.79, 0.03, 10.572], [11.088, 9.074, 5.175], [9.753, 0.585, 9.697], [7.973, 9.901, 4.613], [0.522, 9.516, 10.588], [9.853, 3.571, 7.135], [2.866, 1.62, 8.798], [5.914, 7.79, 8.793], [4.892, 9.865, 2.393], [3.835, 6.464, 0.598], [4.111, 10.547, 7.571], [7.784, 4.047, 3.921], [1.768, 0.68, 0.314], [9.708, 11.046, 6.943], [11.033, 6.944, 3.537], [10.289, 5.768, 9.589], [11.162, 5.988, 6.604], [9.558, 0.855, 4.235], [5.901, 8.304, 0.072], [5.027, 2.235, 7.427], [4.74, 4.83, 6.825], [0.999, 2.245, 6.826], [0.252, 8.045, 8.264], [2.478, 9.848, 5.283], [8.095, 3.414, 0.876], [5.913, 4.716, 1.351], [5.052, 9.95, 5.0], [9.371, 3.365, 9.923], [4.866, 5.515, 9.503], [3.233, 8.219, 8.337], [7.507, 9.219, 2.15], [1.562, 3.422, 10.656], [8.476, 8.659, 8.303], [7.972, 6.07, 7.068], [5.254, 7.285, 6.131], [10.82, 4.063, 1.358], [2.049, 4.459, 8.042], [3.332, 8.947, 11.161], [6.751, 2.212, 10.073], [0.043, 6.537, 0.994], [6.935, 4.205, 8.383], [7.67, 5.829, 10.185], [7.763, 7.259, 4.24]]}}, "structure_relaxed_by_dft": {"cubic_cell_side_angstrom": 11.15, "positions_angstrom": {"Hf": [[3.876, 8.847, 6.384], [2.851, 2.693, 6.985], [8.235, 1.411, 0.102], [8.657, 10.804, 2.808], [7.043, 5.669, 2.915], [8.067, 0.355, 5.727], [0.2, 4.013, 5.879], [6.042, 10.236, 0.81], [4.978, 1.59, 9.337], [0.773, 10.949, 1.904], [6.193, 6.403, 7.587], [1.777, 6.615, 7.649], [9.365, 7.666, 2.439], [1.438, 8.093, 4.152], [2.479, 2.769, 3.795], [5.069, 0.616, 6.224], [3.372, 10.878, 3.633], [8.248, 10.652, 8.623], [9.141, 4.914, 8.1], [6.248, 8.559, 3.975], [6.469, 4.162, 10.503], [2.931, 2.232, 0.671], [4.356, 7.503, 9.996], [3.037, 4.792, 9.955], [3.676, 8.046, 1.858], [4.015, 5.106, 2.105], [7.622, 7.948, 10.331], [0.802, 5.235, 2.339], [3.685, 5.577, 4.999], [0.271, 7.5, 10.176], [9.592, 5.202, 0.126], [9.801, 9.954, 0.12]], "La": [[9.523, 2.982, 2.838], [2.57, 10.33, 9.551], [0.516, 0.135, 5.579], [5.9, 2.385, 2.806], [0.244, 2.161, 9.528], [6.789, 3.55, 6.102], [9.74, 8.081, 6.637]], "N": [[2.399, 3.83, 1.892], [6.505, 1.482, 4.97], [9.86, 0.788, 1.278], [7.123, 0.653, 1.7], [10.263, 9.617, 2.195], [4.416, 4.022, 3.807], [8.777, 5.75, 1.939], [9.411, 7.941, 0.224], [1.278, 0.893, 3.466], [0.259, 3.864, 3.886], [5.223, 6.937, 3.124], [3.763, 1.367, 2.396], [2.567, 7.22, 5.78], [4.492, 3.144, 10.681], [7.685, 10.202, 10.652], [2.175, 9.387, 2.598], [3.233, 1.384, 5.382], [2.328, 4.113, 5.54], [2.574, 6.465, 2.996], [2.09, 6.595, 9.736], [6.808, 0.28, 7.466]], "O": [[4.754, 0.063, 10.616], [11.034, 9.064, 5.062], [9.574, 0.592, 9.753], [7.829, 9.892, 4.675], [0.456, 9.545, 10.517], [9.365, 3.621, 6.553], [2.832, 1.526, 8.87], [6.069, 7.914, 8.873], [4.883, 9.65, 2.504], [3.84, 6.335, 0.481], [4.028, 10.53, 7.563], [7.503, 4.029, 3.914], [1.605, 0.73, 0.226], [9.559, 10.768, 7.0], [11.046, 6.92, 3.381], [10.109, 6.204, 9.372], [11.085, 5.748, 6.883], [9.454, 0.909, 4.309], [5.85, 8.195, 0.257], [4.886, 2.392, 7.41], [5.116, 5.231, 6.373], [0.763, 2.322, 7.011], [0.522, 8.125, 8.115], [2.388, 9.791, 5.244], [8.044, 3.36, 0.616], [5.958, 4.7, 1.395], [4.931, 10.097, 4.955], [9.672, 3.693, 9.629], [4.981, 5.583, 9.362], [3.459, 8.038, 8.198], [7.507, 9.132, 2.253], [1.708, 3.449, 10.551], [8.621, 8.691, 8.631], [8.092, 6.362, 6.986], [5.645, 7.842, 6.022], [10.74, 3.9, 1.185], [2.542, 4.571, 8.06], [3.365, 8.896, 11.131], [6.843, 2.175, 9.828], [0.242, 6.263, 0.658], [7.122, 4.477, 8.349], [7.661, 5.869, 10.444], [7.908, 7.271, 3.968]]}}, "run_times": ["melt and quench on the learned potential PET-MAD-S 1.6 (with VASP's single points, to correct its pressure), 6 runs (95 to 103 atoms): 4,774 to 10,873 s each on 4 vCPUs (AMD EPYC).", "r²SCAN+rVV10 relaxation in VASP, 6 runs (95 to 103 atoms): 472 to 3,443 s each on 16 vCPUs (AMD EPYC).", "r²SCAN response to a field in VASP, 4 runs (95 to 103 atoms): 1,804 to 2,807 s each on 16 vCPUs (AMD EPYC).", "r²SCAN+rVV10 force constants in VASP, 4 runs (95 to 103 atoms): 1,142 to 1,555 s each on 16 vCPUs (AMD EPYC).", "r²SCAN+rVV10 elastic constants in VASP, 6 runs (95 to 103 atoms): 1,685 to 6,091 s each on 16 vCPUs (AMD EPYC, Intel Xeon).", "HSE06 levels in VASP, 4 runs (95 to 103 atoms): 239 to 524 s each on 16 vCPUs (AMD EPYC).", "r²SCAN optical spectrum in VASP, 4 runs (95 to 103 atoms): 1,038 to 1,326 s each on 16 vCPUs (AMD EPYC)."]}